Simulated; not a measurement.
{"material": "amorphous B₅₆Al₁₈Mg₁₈Si₈ oxide", "nominal_atomic_percent": {"Al": 7.35, "B": 22.86, "Mg": 7.35, "O": 59.18, "Si": 3.27}, "how_its_cells_were_made": "The learned potential PET-MAD-S 1.6 cooled 6 melts of about 99 atoms (starting temperature 2800 to 3400 K) at 78 to 94 K/ps, with its pressure corrected to DFT's, to 45% of their starting temperature, and then to 300 K in a few ps. VASP, in r²SCAN+rVV10 without spin, then relaxed each glass's atoms and volume at 0 K. Springs kept the hot anions from pairing. So fast a quench leaves more disorder than a real glass has, and the composition may really crystallise or unmix.", "cell": "Number 1 of 6. One cell's values scatter about the glass's.", "atoms_in_the_cell": {"Al": 7, "B": 23, "Mg": 7, "O": 58, "Si": 3}, "structure": {"method": "A learned potential's quench, last relaxed in r²SCAN+rVV10 by our DFT code.", "cubic_cell_side_angstrom": 10.43, "positions_angstrom": {"Al": [[6.61, 3.06, 6.12], [7.67, 6.02, 2.82], [0.81, 1.1, 9.88], [1.72, 3.71, 5.57], [5.59, 9.54, 10.31], [1.56, 8.39, 2.17], [0.72, 3.93, 0.66]], "B": [[1.4, 1.34, 7.21], [0.65, 8.12, 6.1], [5.3, 5.03, 8.93], [4.9, 9.33, 5.24], [6.35, 1.23, 1.92], [8.42, 6.72, 7.71], [6.22, 0.85, 4.55], [4.56, 2.77, 2.33], [8.09, 8.73, 4.03], [10.04, 5.35, 8.96], [5.3, 5.42, 6.3], [9.89, 4.93, 4.04], [1.83, 9.7, 4.58], [4.9, 2.61, 8.5], [9.42, 0.29, 3.9], [8.91, 9.61, 6.08], [1.59, 6.01, 3.57], [2.09, 6.19, 6.83], [2.81, 4.3, 2.82], [8.78, 4.41, 7.21], [2.88, 1.31, 5.43], [4.06, 7.45, 6.54], [3.02, 9.62, 0.19]], "Mg": [[4.5, 6.86, 3.56], [9.53, 2.3, 5.46], [9.14, 9.6, 1.17], [4.44, 10.41, 7.85], [4.18, 10.35, 2.67], [3.25, 1.99, 0.18], [9.5, 7.16, 0.11]], "O": [[0.24, 6.01, 3.57], [2.99, 2.58, 5.05], [3.62, 1.82, 2.1], [2.35, 4.91, 4.05], [0.77, 0.72, 8.21], [1.13, 9.46, 3.47], [0.25, 5.37, 10.14], [7.55, 7.72, 7.79], [4.64, 6.52, 5.66], [4.76, 3.81, 9.23], [4.22, 1.57, 9.0], [9.47, 6.59, 8.64], [6.04, 8.11, 0.7], [1.68, 8.97, 5.72], [9.69, 1.49, 3.28], [3.09, 9.0, 1.45], [3.94, 9.34, 9.65], [4.13, 4.01, 2.79], [0.95, 6.79, 6.35], [5.55, 0.4, 1.02], [0.17, 8.24, 1.2], [6.31, 9.84, 8.74], [8.84, 9.66, 3.22], [0.05, 3.98, 4.82], [8.59, 4.87, 3.71], [1.45, 2.7, 10.14], [7.76, 7.58, 3.5], [8.55, 8.95, 9.88], [2.69, 0.91, 6.77], [1.96, 4.34, 1.8], [9.66, 3.37, 1.4], [5.85, 4.51, 5.51], [0.84, 2.35, 6.48], [4.51, 8.75, 6.48], [5.68, 2.47, 7.42], [7.75, 1.23, 1.55], [9.81, 8.46, 6.22], [2.26, 4.88, 6.78], [5.9, 6.08, 2.34], [5.88, 2.59, 2.09], [9.76, 4.28, 8.18], [7.96, 6.27, 1.03], [2.81, 0.28, 4.49], [5.4, 0.17, 5.48], [10.02, 0.86, 0.69], [2.17, 0.22, 0.08], [4.65, 8.76, 4.05], [8.22, 5.63, 6.91], [5.39, 5.53, 7.67], [9.58, 0.29, 5.26], [8.53, 10.12, 7.35], [6.07, 0.49, 3.25], [2.36, 7.01, 3.06], [8.3, 3.31, 6.62], [3.05, 7.09, 7.34], [7.78, 9.16, 5.28], [5.76, 5.78, 9.97], [7.02, 1.85, 4.95]], "Si": [[9.22, 1.88, 1.71], [7.79, 9.22, 8.47], [6.34, 6.57, 0.81]]}}, "density": {"method": "The volume that VASP's r²SCAN+rVV10 gave after the learned potential's quench.", "known_error": "It was 4% from the measured density (root mean square) in 45 oxide glasses and dense films.", "g_per_cm3": 2.37}, "thermal_conductivity": {"method": "Calculated by the harmonic theory of Allen and Feldman, in r²SCAN+rVV10 without spin, by our plane-wave PAW DFT code. That relaxed the cell's atoms again at its volume, to 0.003 eV/Å, and found its force constants by perturbation theory, at 500 eV and Γ. They were interpolated to 4×4×4 wavevectors, with the long-ranged forces of the Born charges. A mode's diffusivity sums its couplings to the others by the heat flux, and we gave that sum's delta function a Gaussian's standard deviation of 1.8 meV, which is four spacings of the lower half of the modes. The modes have Bose–Einstein statistics, and the structure is frozen at every temperature. Anharmonicity, the long free paths of sound waves, any electrons' heat and a film's interfaces are left out.", "known_error": "It usually reads low, and it failed its check on films. For about 55 bulk oxide glasses at room temperature, it gave a median 0.8 of the measured value, and 0.65 to 1.1 for eight in ten. About a quarter of those were measured as diffusivities, which we multiplied by our own heat capacities. For 19 oxide and nitride films the median was 0.8 too, but that range was 0.5 to 1.6, and it predicted the changes between one laboratory's films no better than assuming none. In–Zn and In–Ga–Zn oxides read 0.45 to 0.75, and no oxide of Hf or Zr could be checked. Other temperatures are nearly unchecked, and the cold values can be much lower still, as Si₃N₄'s was at 100 K.", "at_300_k_w_per_m_k": 0.812, "along_x_y_and_z_at_300_k_w_per_m_k": [0.763, 0.846, 0.826], "by_temperature_w_per_m_k": {"100 K": 0.412, "150 K": 0.565, "200 K": 0.673, "250 K": 0.752, "300 K": 0.812, "400 K": 0.895, "500 K": 0.95, "600 K": 0.987}}, "dielectric_response": {"method": "Perturbation theory in r²SCAN+rVV10 by our DFT code, on a shifted 2×2×2 mesh, with the ions' part from the harmonic modes at Γ. One soft mode can dominate that part in a cell.", "known_error": "These weren't themselves checked against measurements. In 356 oxide cells both constants were a median 2% above those of a method in VASP, whose static constant erred by about 25% against measured oxides. That one was 1.6 to 1.8 times too high for five of nine films with much La or Zr, and only 0.4 to 0.6 of the four highest measured constants, those of Nb₂O₅, SrTa₂O₆, LaLuO₃ and a bismuth borate.", "electronic_dielectric_constant": 2.39, "static_dielectric_constant": 5.31, "mean_born_charges_e": {"Al": 2.71, "B": 2.16, "Mg": 2.07, "O": -1.6, "Si": 3.13}}, "run_times": ["r²SCAN+rVV10 relaxation, perturbation theory with a field and Allen–Feldman sums in our DFT code (98 atoms): 291 s on 16 vCPUs (AMD EPYC)."]}